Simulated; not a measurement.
{"formula": "Nb2NiTe2Se4", "space_group": "C2/m", "property": "band gap", "method": {"name": "HSE06, without phonons or spin–orbit coupling, but for the values that name the coupling", "program": "dft", "known_error": "In our tests HSE06 closed several narrow gaps, of up to 0.3 eV, and an optical one of 0.75 eV. A zero can also be false where the real crystal has a lower symmetry."}, "notes": ["The calculation keeps the crystal's symmetry, so it could miss a gap that needs orbitals or charges to order, or atoms to pair."], "structure": {"cell": {"a": 13.379, "b": 3.467, "c": 11.515, "beta": 125.9}, "sites": [["Ni", "2a", 0, 0, 0], ["Nb", "4i", 0.3128, 0, 0.7028], ["Te", "4i", 0.2307, 0, 0.1393], ["Se", "4i", 0.0095, 0, 0.2064], ["Se", "4i", 0.3471, 0, 0.488]], "relaxed_in": "r²SCAN+rVV10", "starting_structure": "a calculated one from the Open Quantum Materials Database"}, "values": {"band_gap_eV": 0.0, "band_gap_with_spin_orbit_eV": 0.0}, "ground_state": {"method": "r²SCAN+rVV10", "program": "dft", "energy_above_hull_meV_per_atom": 121, "band_gap_eV": 0.0, "band_gap_with_spin_orbit_eV": 0.0, "magnetic_order": "none"}, "notes_on_the_results": {"notes": ["The valence and conduction bands overlap, by at least 0.61 eV.", "When HSE06 is made self-consistent with spin–orbit coupling, any gap is still under 0.05 eV."]}, "run_times": {"this_property": ["HSE06 single point with band energies (9 atoms, 108 k-points, bands at 11 k-points): 39 s on 16 vCPUs (Intel Xeon).", "HSE06 single point (9 atoms, 108 k-points): 24 s on 16 vCPUs (Intel Xeon).", "HSE06+SOC single point with band energies (9 atoms, 108 k-points, bands at 4 k-points): 6.2 min on 32 vCPUs (Intel Xeon).", "Together these used 3.6 vCPU-hours."]}}